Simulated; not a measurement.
{"formula": "YScCSe", "space_group": "P-6m2", "property": "relaxed structure and formation energy", "method": {"name": "r²SCAN", "program": "dft", "known_error": "On compounds other than oxides and halides in our tests, it missed measured formation enthalpies by 0.06 eV per atom and volumes by 1.6% on average. Its competing phases and elements may have used any of our builds. Put on one zero, their energies agreed within 0.13 meV per atom in nine of ten, but about one magnetic run in fifty ended in another state."}, "notes": ["A learned potential took the relaxation's first steps, and DFT finished it. No distortion of lower symmetry was looked for, except any that an order of spins or orbitals brings, so the crystal may be unstable against one.", "The hull is built from a list of measured and predicted phases of these elements, in the same method. Most of those were relaxed by a learned potential and then loosely by DFT, which in a few left the potential's cell as it was.", "In our tests the cohesive energies of 22 transition metals missed by 0.4 eV per atom on average, and a compound carries its elements' errors in proportion.", "A label such as Se1 counts that element's sites, in the structure's order.", "Our list of phases has no other structure of this formula, so none was compared."], "caution": "Some of these results are doubtful; see the notes after them.", "structure": {"cell": {"a": 3.642, "c": 12.769}, "sites": [["Y", "2g", 0, 0, 0.3421], ["Sc", "2h", "1/3", "2/3", 0.1434], ["C", "2i", "2/3", "1/3", 0.2373], ["Se", "1a", 0, 0, 0], ["Se", "1d", "1/3", "2/3", 0.5]], "relaxed_in": "r²SCAN", "before_relaxation": {"source": "a calculated one from the Open Quantum Materials Database", "space_group": "P-6m2", "cell": {"a": 3.643, "c": 12.816}, "sites": [["Y", "2g", 0, 0, 0.342], ["Sc", "2h", "1/3", "2/3", 0.1434], ["C", "2i", "2/3", "1/3", 0.2369], ["Se", "1a", 0, 0, 0], ["Se", "1d", "1/3", "2/3", 0.5]]}}, "values": {"formation_energy_eV_per_atom": -1.361, "energy_above_hull_meV_per_atom": 37, "cohesive_energy_eV_per_atom": 5.93, "band_gap_eV": 0.0, "states_at_fermi_level_per_eV_per_atom": 0.016, "unenhanced_sommerfeld_coefficient_mJ_per_K2_per_mol_of_atoms": 0.04, "density_g_per_cm3": 5.09, "volume_Å3_per_atom": 18.34, "magnetic_order": "none", "dimensions_of_bonding": 3, "is_polar": false, "nearest_neighbours_Å": {"Sc–C": 2.42, "Y–C": 2.49, "Sc–Se": 2.79, "Y–Se": 2.91}, "neighbours": {"Y": "3 C at 2.49 Å, 3 Se at 2.91 Å, 3 Sc at 3.30 Å and 6 Y at 3.64 Å [YC₃Se₃ octahedron, angles 77 to 94°]", "Sc": "3 C at 2.42 Å, 3 Se at 2.79 Å, 3 Y at 3.30 Å and 7 Sc (6 at 3.64 and 1 at 3.66 Å) [ScC₃Se₃ octahedron, angles 82 to 98°]", "C": "3 Sc at 2.42 Å and 3 Y at 2.49 Å", "Se1": "6 Sc at 2.79 Å", "Se2": "6 Y at 2.91 Å"}, "lowest_mixture_of_other_formulas": [{"formula": "Sc2CSe", "space_group": "P6_3/mmc", "share_of_atoms": 0.5, "formation_energy_eV_per_atom": -1.387, "structure_is_from": "OQMD"}, {"formula": "Y2CSe", "space_group": "R-3m", "share_of_atoms": 0.5, "formation_energy_eV_per_atom": -1.41, "structure_is_from": "Alexandria"}], "energy_above_that_mixture_meV_per_atom": 37}, "notes_on_the_results": {"notes": ["The states at the Fermi level are averaged over about 0.1 eV. The mesh of k-points doesn't resolve so few, so they and the Sommerfeld coefficient are only rough.", "Through its 3 C and 3 Se, Y shares a face with 1 Y, edges with 6 Y and 3 Sc, and corners with 6 Y (Y–Se–Y 138°) and 3 Sc. Through its 3 C and 3 Se, Sc shares a face with 1 Sc, edges with 3 Y and 6 Sc, and corners with 3 Y and 6 Sc (Sc–Se–Sc 136°).", "The formation energy is relative to hcp Y (ferromagnetic in r²SCAN, unlike the real metal; the moments lower that metal by about 40 meV per Y atom), hcp Sc (ferromagnetic in r²SCAN, unlike the real metal; the moments lower that metal by about 40 meV per Sc atom), graphite and trigonal Se.", "No lower state came from starting with parallel spins.", "Any gap is under 0.05 eV, as the valence and conduction bands touch or nearly do. They are at most 0.01 eV apart.", "Its bands, in r²SCAN, touch or overlap only slightly, and that functional can close a real gap."]}, "run_times": {"relaxation_and_ground_state": ["The learned potential PET-MAD, first guess at the structure, which DFT may not use (8 atoms): 14 s on 4 vCPUs (AMD EPYC).", "r²SCAN single point, 5 runs (8 atoms): from 9 s to 21 s (both of those: 300 k-points, spin-polarised, light settings) on 4 vCPUs, summing to 73 s.", "r²SCAN relaxation (8 atoms, 300 k-points, 5 steps): 26 s on 4 vCPUs (Intel Xeon).", "r²SCAN single point with band energies, 2 runs (8 atoms, 363 k-points): 10 s (bands at 8 k-points) and 34 s (bands at 148 k-points) on 4 vCPUs.", "r²SCAN single point with band energies (8 atoms, 363 k-points, bands at 408 k-points): 11 s on 16 vCPUs (AMD EPYC).", "Together these used 13 vCPU-minutes."]}}